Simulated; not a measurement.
{"formula": "CuRhSnSe4", "space_group": "Imma", "property": "refractive index and optical absorption", "method": {"name": "r²SCAN by independent particles, moved to HSE06's gap, without excitons, local fields, phonons or spin–orbit coupling", "program": "dft", "known_error": "In our tests on 54 crystals with direct gaps over 1.2 eV, it missed the refractive index measured below the gap by 3% on average, while Abbe numbers were about a quarter too high, and absorption near the edge was often only half the measured."}, "notes": ["The onsets share the error of HSE06's gap. In our tests on 13 compounds of Ru, Rh or Os without moments, to which it gave under 2.3 eV, HSE06's gap was always wider than the measured one, by 0.35 eV on average.", "The remaining notes are on the crystal's structure and ground state.", "r²SCAN puts Cu's and Ag's filled d levels too high, so such a compound's gap is typically 0.6 to 1.1 eV too narrow, and can close."], "caution": "Some of these results are doubtful; see the notes after them.", "values": {"refractive_index_at_long_wavelengths": 3.6, "electronic_permittivity": 13.0, "refractive_index_at_589_nm": 4.27, "refractive_index_at_589_nm_by_polarisation": {"along a": 3.95, "along b": 4.53, "along c": 4.33}, "birefringence_at_long_wavelengths": 0.054, "birefringence_at_589_nm": 0.583, "abbe_number": null, "onset_of_direct_absorption_at_1_per_μm_eV": 1.09, "onset_above_band_gap_eV": 0.32, "onset_of_direct_absorption_at_10_per_μm_eV": 1.62, "direct_absorption_at_589_nm_per_μm": 30, "efficiency_of_an_ideal_solar_cell_0.5_μm_thick_by_direct_absorption_percent": 19.7}, "structure": {"cell": {"a": 7.577, "b": 7.557, "c": 10.631}, "sites": [["Cu", "4e", 0, 0.25, 0.6197], ["Rh", "4a", 0, 0, 0], ["Sn", "4c", 0.25, 0.25, 0.25], ["Se", "8h", 0, 0.0025, 0.7641], ["Se", "8i", 0.2228, 0.25, 0.9994]], "relaxed_in": "r²SCAN", "starting_structure": "a guess, made by putting other elements into another crystal's structure, and relaxing or resizing it with learned potentials"}, "ground_state": {"method": "r²SCAN", "program": "dft", "energy_above_hull_meV_per_atom": 0, "magnetic_order": "none"}, "notes_on_the_results": {"notes": ["Every transition is moved up by 0.45 eV, which makes the least direct gap 0.90 eV, as in HSE06. The band gap in HSE06 is 0.78 eV, and without phonons nothing is absorbed between the two.", "The transition across r²SCAN's least direct gap, at Γ, is forbidden or nearly so: its Kane energy 2|p|²/m is under 0.01 eV. The first transition at that point whose mean Kane energy is 1 eV or more lies 0.39 eV higher.", "Some polarisation reaches 1 per μm at 1.02 eV, and at 1.27 eV all of them do, a spread of 0.25 eV. By axis, it is first reached at 1.08 eV along a, 1.27 eV along b and 1.02 eV along c.", "Up to 8 eV, the mean ε₂, smoothed by 0.1 eV, has peaks of 14 at 2.9 eV and 10 at 4.6 eV.", "Light of 589 nm lies above the direct gap, so the index there is the real part of a complex one, which we haven't tested and which can change fast with the wavelength. The mean index doesn't rise from 656 nm to 486, where it is 4.40 and 3.92, so it has no Abbe number.", "Sunlight (AM1.5G) offers 55.9 mA/cm² above the band gap of 0.78 eV, of which a film 500 nm thick on a mirror, with no reflection at its front, absorbs 43.7 by direct transitions. With only the radiative loss of a perfect absorber with that gap, a film's efficiency would be 19.7%.", "Spin–orbit coupling, which is left out, narrows the least direct gap by 0.12 eV, and may move the onsets by as much."]}, "run_times": {"this_property": ["HSE06 single point with band energies (14 atoms, 48 k-points, bands at 5 k-points): 41 s on 16 vCPUs (AMD EPYC).", "HSE06 single point (14 atoms, 48 k-points): 35 s on 16 vCPUs (AMD EPYC).", "r²SCAN single point with independent-particle optics (14 atoms, 5×5×5 k-mesh, 182 bands, k·p interpolation between the k-points): 2.0 min on 4 vCPUs (AMD EPYC).", "r²SCAN single point with independent-particle optics (14 atoms, 5×5×5 k-mesh, 1 k-point for the optics, 28 empty bands): 38 s on 4 vCPUs (AMD EPYC).", "Together these used 31 vCPU-minutes."]}}